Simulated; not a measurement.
{"material": "amorphous Ga₀.₈Hf₀.₂O₁.₆ on 4H-SiC", "family": "amorphous insulators on GaN and silicon carbide", "design": {"channel": "4H-SiC", "host": "Ga", "guest": "Hf", "share": 0.2, "nitrogen": 0}, "what": "one cell of amorphous Ga₀.₈Hf₀.₂O₁.₆", "formula": "Ga36Hf9O72", "method": "Quenched from the melt with the learned potential PET-MAD, which also gave the vibrations, and relaxed with its cell in r²SCAN (our DFT code). The gap with vibrations is from one snapshot, so its difference from the gap at rest is noisy. A gap is at Γ. It passes over one filled level for every 20 anions, and up to as many empty ones that are spread over fewer than ten atoms. The optical permittivity is from r²SCAN in VASP.", "check_against_measurements": {"summary": "Barriers for holes were compared with 18 photoemission values from three groups, mostly of simple oxides on GaN. A change of insulator within one group's values was 0.63 eV off, against 1.03 eV for predicting no change, but among the metal oxides alone it was hardly better than predicting no change. Barriers for electrons failed the same check (1.6 eV off, no better than no change), and oxynitrides, the interface's own dipole and the other properties are unchecked.", "properties": {"barrier for holes": {"bar": "missed, with an error in a change of 0.63 eV, where 0.5 was allowed and predicting no change gives 1.03", "least_change_taken_as_resolved": "0.65 eV"}}, "failed": {"barrier for electrons": "an error in a change of 1.63 eV, against a bar of 0.50 and 1.60 for predicting no change"}}, "known_limit": "Against 12 measured cases on GaN and SiC, ten of this method's conduction edges were within about 0.8 eV, as often high as low. MgO's was about 3 eV too low, and that of an oxide of Al and Ti 1.5 eV too high. So a change in the barrier for electrons between insulators was no better than predicting none.", "caveats": ["By our own rule, a cell is partly crystallised if its cations' strongest Bragg peak is over half a perfect crystal's. Glassy ones have 0.15 to 0.4 of it, and some lie between.", "The hybrid's gaps of these glasses can miss those of real films by about 2 eV either way. Silica's is 9.9 eV against a measured 8.9 (Afanas'ev and Stesmans, 2000), and MgO's barriers on GaN are 2.3 eV for holes and 0.1 for electrons, against a measured 1.2 and 2.8 (Supardan and colleagues, 2019)."], "quench_ps": 14.4, "partly_crystallised": false, "density_g_cm3": 6.096, "optical_permittivity_zz": 3.611, "gap_ev": {"r2scan": 2.966, "hse06": 4.11, "dielectric_dependent_pbe0": 5.12, "dielectric_dependent_pbe0_with_vibrations": 4.908}, "cations": {"Ga": {"anions_around": 4.417, "median_bond_angstrom": 1.882}, "Hf": {"anions_around": 6.556, "median_bond_angstrom": 2.115}}, "largest_force_left_ev_angstrom": 0.019, "structure_from_learned_potential": {"lattice_angstrom": [[11.302, 0.0, 0.0], [0.0, 11.302, 0.0], [0.0, 0.0, 11.302]], "sites_fractional": [["O", 0.3606, 0.9088, 0.9176], ["O", 0.3106, 0.4163, 0.7438], ["O", 0.1577, 0.8549, 0.0716], ["O", 0.3646, 0.678, 0.9207], ["O", 0.5313, 0.1183, 0.3629], ["O", 0.0182, 0.9058, 0.4977], ["O", 0.974, 0.4219, 0.0323], ["Ga", 0.5116, 0.9211, 0.0871], ["O", 0.6846, 0.5573, 0.6165], ["O", 0.9721, 0.9169, 0.906], ["O", 0.114, 0.1656, 0.2088], ["O", 0.5164, 0.285, 0.2017], ["O", 0.4053, 0.2644, 0.5516], ["O", 0.9494, 0.5209, 0.2431], ["Ga", 0.3591, 0.5375, 0.0168], ["O", 0.3374, 0.3912, 0.379], ["Ga", 0.3345, 0.6742, 0.535], ["Ga", 0.6233, 0.0353, 0.7012], ["O", 0.0809, 0.7922, 0.7084], ["Hf", 0.5089, 0.2872, 0.4049], ["O", 0.8089, 0.7523, 0.8629], ["Ga", 0.1743, 0.4391, 0.8249], ["Hf", 0.0873, 0.787, 0.3718], ["Ga", 0.0323, 0.524, 0.3845], ["Ga", 0.7421, 0.6289, 0.7732], ["O", 0.9535, 0.1865, 0.0189], ["Ga", 0.7188, 0.8695, 0.9347], ["O", 0.3644, 0.1736, 0.803], ["O", 0.8787, 0.6661, 0.6761], ["Ga", 0.673, 0.1427, 0.0219], ["Ga", 0.9216, 0.0723, 0.9091], ["Ga", 0.8718, 0.4018, 0.1622], ["O", 0.7431, 0.1381, 0.1693], ["O", 0.0464, 0.5315, 0.7848], ["Hf", 0.8415, 0.9564, 0.5158], ["Hf", 0.475, 0.7911, 0.8256], ["Ga", 0.9141, 0.1311, 0.1708], ["O", 0.7615, 0.033, 0.9408], ["O", 0.8165, 0.3541, 0.6801], ["O", 0.5576, 0.3804, 0.7445], ["Ga", 0.938, 0.5304, 0.9142], ["O", 0.4425, 0.8874, 0.4004], ["Ga", 0.155, 0.9142, 0.6005], ["O", 0.8464, 0.9377, 0.6887], ["O", 0.264, 0.0277, 0.5131], ["Ga", 0.4873, 0.7708, 0.2898], ["O", 0.1243, 0.2856, 0.8566], ["O", 0.6651, 0.2964, 0.9704], ["O", 0.798, 0.8344, 0.085], ["Ga", 0.334, 0.1342, 0.6278], ["Ga", 0.3148, 0.9854, 0.3625], ["Ga", 0.1619, 0.0094, 0.1527], ["Ga", 0.5301, 0.5299, 0.68], ["O", 0.3925, 0.6615, 0.3712], ["O", 0.4328, 0.7777, 0.6382], ["O", 0.5743, 0.8108, 0.9867], ["O", 0.9944, 0.6425, 0.4899], ["Ga", 0.7361, 0.4127, 0.5473], ["O", 0.1813, 0.9138, 0.2975], ["O", 0.1965, 0.5626, 0.5867], ["Ga", 0.8342, 0.1911, 0.6582], ["Ga", 0.4114, 0.1767, 0.1409], ["O", 0.6593, 0.29, 0.4893], ["O", 0.2171, 0.7868, 0.5077], ["O", 0.4611, 0.0288, 0.6537], ["O", 0.1761, 0.0846, 0.9958], ["Ga", 0.497, 0.9067, 0.5504], ["Ga", 0.6834, 0.5344, 0.3033], ["O", 0.1381, 0.6243, 0.3058], ["O", 0.7837, 0.4985, 0.8667], ["O", 0.6124, 0.9053, 0.7964], ["O", 0.7989, 0.5122, 0.4258], ["O", 0.0945, 0.3828, 0.4386], ["Hf", 0.27, 0.3968, 0.5497], ["O", 0.4642, 0.4232, 0.9547], ["Ga", 0.5669, 0.3966, 0.0887], ["O", 0.6398, 0.6915, 0.2778], ["Ga", 0.9286, 0.8274, 0.7676], ["O", 0.4155, 0.5309, 0.5709], ["O", 0.5568, 0.4625, 0.3668], ["Hf", 0.1424, 0.2686, 0.0393], ["O", 0.9526, 0.1445, 0.7641], ["O", 0.2048, 0.4636, 0.9829], ["O", 0.9176, 0.2752, 0.2576], ["Hf", 0.1049, 0.5497, 0.1328], ["O", 0.1904, 0.0313, 0.7323], ["Ga", 0.4196, 0.3254, 0.8306], ["O", 0.002, 0.6517, 0.0122], ["O", 0.6089, 0.9132, 0.2235], ["Ga", 0.8255, 0.6491, 0.5212], ["O", 0.6968, 0.1702, 0.7477], ["Ga", 0.2829, 0.0462, 0.8798], ["O", 0.7155, 0.4527, 0.1625], ["O", 0.189, 0.2451, 0.6137], ["O", 0.6535, 0.9603, 0.5538], ["O", 0.9868, 0.9878, 0.1501], ["O", 0.9507, 0.7783, 0.2501], ["O", 0.7914, 0.7834, 0.4444], ["Ga", 0.4109, 0.5152, 0.3039], ["Ga", 0.6584, 0.0611, 0.2899], ["Ga", 0.7046, 0.3462, 0.8138], ["Ga", 0.0618, 0.6377, 0.6499], ["O", 0.4645, 0.5234, 0.1501], ["Ga", 0.2948, 0.7773, 0.0399], ["O", 0.3162, 0.2578, 0.0435], ["O", 0.7957, 0.9837, 0.3348], ["Hf", 0.7722, 0.8206, 0.2627], ["O", 0.3283, 0.0595, 0.216], ["O", 0.8693, 0.1285, 0.5197], ["O", 0.4029, 0.8246, 0.158], ["Hf", 0.9778, 0.8274, 0.0643], ["Ga", 0.0801, 0.2912, 0.3045], ["O", 0.5753, 0.6415, 0.7934], ["O", 0.1478, 0.3862, 0.1881], ["Ga", 0.1068, 0.1797, 0.7344], ["O", 0.5209, 0.0801, 0.0496], ["O", 0.2595, 0.6333, 0.1159]]}, "structure_after_r2scan": {"lattice_angstrom": [[11.211, -0.17, -0.022], [-0.17, 11.393, -0.035], [-0.022, -0.035, 11.238]], "sites_fractional": [["O", 0.3564, 0.9061, 0.9133], ["O", 0.3116, 0.4165, 0.745], ["O", 0.1558, 0.8539, 0.0721], ["O", 0.3615, 0.6768, 0.9201], ["O", 0.5288, 0.1171, 0.3621], ["O", 0.0195, 0.9047, 0.4985], ["O", 0.9703, 0.4201, 0.0312], ["Ga", 0.511, 0.9216, 0.0866], ["O", 0.6822, 0.556, 0.6188], ["O", 0.9722, 0.9182, 0.9063], ["O", 0.1188, 0.1674, 0.2101], ["O", 0.5168, 0.2849, 0.2001], ["O", 0.4072, 0.2662, 0.5497], ["O", 0.95, 0.5156, 0.2454], ["Ga", 0.3607, 0.54, 0.0189], ["O", 0.3359, 0.3877, 0.3776], ["Ga", 0.3329, 0.6728, 0.5346], ["Ga", 0.6246, 0.0359, 0.7035], ["O", 0.0843, 0.7912, 0.711], ["Hf", 0.5096, 0.2863, 0.4016], ["O", 0.8068, 0.7532, 0.8658], ["Ga", 0.1737, 0.4389, 0.8249], ["Hf", 0.0869, 0.7869, 0.3717], ["Ga", 0.0323, 0.5244, 0.3884], ["Ga", 0.739, 0.6284, 0.7762], ["O", 0.9573, 0.1835, 0.0203], ["Ga", 0.7178, 0.8705, 0.9341], ["O", 0.3629, 0.1729, 0.8012], ["O", 0.879, 0.6672, 0.6797], ["Ga", 0.674, 0.1435, 0.0197], ["Ga", 0.9224, 0.0713, 0.9072], ["Ga", 0.8698, 0.3966, 0.163], ["O", 0.7426, 0.1363, 0.1688], ["O", 0.0467, 0.53, 0.7857], ["Hf", 0.8445, 0.9592, 0.5181], ["Hf", 0.472, 0.7894, 0.8237], ["Ga", 0.9145, 0.1272, 0.172], ["O", 0.7607, 0.0337, 0.9396], ["O", 0.817, 0.358, 0.6775], ["O", 0.5552, 0.3778, 0.744], ["Ga", 0.9364, 0.5281, 0.9144], ["O", 0.4416, 0.8864, 0.4002], ["Ga", 0.1574, 0.9129, 0.601], ["O", 0.8495, 0.935, 0.69], ["O", 0.2679, 0.027, 0.5133], ["Ga", 0.4853, 0.7715, 0.2883], ["O", 0.127, 0.2839, 0.8564], ["O", 0.6633, 0.2955, 0.9698], ["O", 0.7955, 0.8382, 0.0858], ["Ga", 0.3386, 0.1357, 0.6266], ["Ga", 0.3198, 0.9876, 0.3613], ["Ga", 0.1618, 0.0096, 0.154], ["Ga", 0.5257, 0.5261, 0.6828], ["O", 0.3936, 0.6601, 0.3722], ["O", 0.4313, 0.7784, 0.6377], ["O", 0.5713, 0.8116, 0.9866], ["O", 0.9948, 0.6434, 0.4926], ["Ga", 0.7339, 0.4162, 0.5462], ["O", 0.1814, 0.9157, 0.2992], ["O", 0.1963, 0.5618, 0.5875], ["Ga", 0.8362, 0.1978, 0.6563], ["Ga", 0.4121, 0.1754, 0.1344], ["O", 0.6635, 0.2898, 0.483], ["O", 0.2168, 0.7852, 0.5086], ["O", 0.4624, 0.0295, 0.6541], ["O", 0.1783, 0.0839, 0.9967], ["Ga", 0.4969, 0.9079, 0.5508], ["Ga", 0.6837, 0.5377, 0.302], ["O", 0.1374, 0.6262, 0.3065], ["O", 0.7805, 0.4981, 0.8664], ["O", 0.6122, 0.9044, 0.7947], ["O", 0.7979, 0.5173, 0.4263], ["O", 0.0947, 0.3851, 0.44], ["Hf", 0.2694, 0.3954, 0.5485], ["O", 0.4675, 0.4304, 0.9535], ["Ga", 0.5659, 0.3985, 0.0881], ["O", 0.6387, 0.692, 0.2766], ["Ga", 0.9299, 0.8253, 0.7673], ["O", 0.4144, 0.5308, 0.569], ["O", 0.5578, 0.4629, 0.3694], ["Hf", 0.1453, 0.2671, 0.0393], ["O", 0.9514, 0.1481, 0.7646], ["O", 0.2052, 0.4629, 0.9838], ["O", 0.9192, 0.2724, 0.2568], ["Hf", 0.1036, 0.5489, 0.1335], ["O", 0.1858, 0.0291, 0.7324], ["Ga", 0.4161, 0.3252, 0.8357], ["O", 0.0011, 0.6503, 0.0135], ["O", 0.6075, 0.9127, 0.2251], ["Ga", 0.8256, 0.653, 0.5231], ["O", 0.6985, 0.1733, 0.7476], ["Ga", 0.2815, 0.0431, 0.8782], ["O", 0.7155, 0.4529, 0.1629], ["O", 0.1899, 0.2423, 0.6112], ["O", 0.6555, 0.9642, 0.5536], ["O", 0.9873, 0.9863, 0.1514], ["O", 0.9481, 0.7764, 0.2492], ["O", 0.7917, 0.7858, 0.4469], ["Ga", 0.4118, 0.5139, 0.3073], ["Ga", 0.6583, 0.0608, 0.2923], ["Ga", 0.7025, 0.3454, 0.8123], ["Ga", 0.0641, 0.6375, 0.6525], ["O", 0.4651, 0.5228, 0.1528], ["Ga", 0.2911, 0.7766, 0.0382], ["O", 0.3223, 0.2603, 0.0358], ["O", 0.7973, 0.9864, 0.3355], ["Hf", 0.7716, 0.823, 0.2637], ["O", 0.3293, 0.0597, 0.2129], ["O", 0.8764, 0.1303, 0.5216], ["O", 0.3996, 0.826, 0.1579], ["Hf", 0.9751, 0.8252, 0.0625], ["Ga", 0.0824, 0.2927, 0.3046], ["O", 0.5714, 0.642, 0.7936], ["O", 0.1485, 0.3872, 0.1865], ["Ga", 0.1083, 0.1774, 0.7332], ["O", 0.5202, 0.0785, 0.0461], ["O", 0.2602, 0.634, 0.1175]]}, "run_times": ["r²SCAN and HSE06 on the channel's crystal in our DFT code (8 atoms): 8 s on 16 vCPUs (Intel Xeon).", "melt, quench and vibrations of the glass with PET-MAD, 6 runs (117 atoms): 2,492 to 3,789 s each on 4 vCPUs (AMD EPYC).", "r²SCAN relaxation of the glass in our DFT code, 6 runs (117 atoms): 137 to 521 s each on 16 vCPUs (AMD EPYC, Intel Xeon).", "levels of the glass in our DFT code, once with HSE06 and twice with dielectric-dependent PBE0, 6 runs (117 atoms): 489 to 868 s each on 16 vCPUs (AMD EPYC).", "melt and quench of the insulator on the channel with PET-MAD, 10 runs (284 atoms): 675 to 10,077 s each on 16 vCPUs (AMD EPYC, Intel Xeon).", "r²SCAN relaxation of the stack in our DFT code, 10 runs (380 atoms): 184 to 358 s each on 16 vCPUs (AMD EPYC, Intel Xeon)."]}